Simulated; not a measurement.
{"formula": "Mn3B4", "space_group": "Immm", "property": "orbital make-up of the electronic states", "method": {"name": "r²SCAN, with Löwdin's projections of the states", "program": "our DFT code", "known_error": "In our tests on 61 crystals, our DFT code and VASP agreed within 0.05 eV on a centre and 1 point on a share nine times in ten, but another choice of orbitals often changes a share by 10 to 60% of itself, and typically moves a centre by 0.1 eV, or by 0.3 for an early metal's d and 0.7 for a metal's p."}, "notes": ["Our DFT code projects the states on free atoms' orbitals, made orthogonal by Löwdin's method, and our own script averages over energy, so counts and shares are approximate.", "A shell's centre is the mean energy of the middle 80% of its filled states, over all its element's atoms, and its marks are the means around their 10% and 90% points. Its count includes its share of the bonds, so a formally empty shell has one too.", "Energies are from the Fermi level, and states are counted down to −12 eV, or −17 for B 2p. A shell may have gaps between its marks, so its centre is a mean and needn't be a level. Weight in a distant band can pull a mark far out, and the centre too.", "Densities of states are of both spins, and are converged to about 5%, except beside narrow peaks and in dips. Those at the Fermi level are averaged over about 0.1 eV, so beside a steep edge they take in its tail.", "The rest of the states lies in shells that aren't named, such as most elements' outer s, or in no orbital, as between the atoms. Most metals' empty p shells aren't projected on, so their neighbours' counts and shares take in part of that weight.", "The remaining notes are on the crystal's structure and ground state.", "r²SCAN can give a metal moments that are too large, or that the real one lacks, and can choose the wrong order."], "values": {"filled_shells": {"Mn 3d": {"electrons_per_atom": 5.7, "centre_eV": -2.8, "lower_mark_eV": -5.8, "upper_mark_eV": -0.9}, "B 2p": {"electrons_per_atom": 2.7, "centre_eV": -5.65, "lower_mark_eV": -10.4, "upper_mark_eV": -2.3}}, "states_at_the_fermi_level_per_eV_per_atom": 0.26, "mean_states_per_eV_per_atom_in_ranges_from_the_fermi_level": {"−1.5 to 0 eV": 0.48, "−0.3 to 0 eV": 0.25, "0 to 0.3 eV": 0.32, "0 to 1.5 eV": 0.41}, "shares_at_the_fermi_level_percent": {"Mn 3d": 75, "B 2p": 21, "the rest": 5}, "states_at_the_fermi_level_per_eV_per_atom_of_its_element": {"Mn 3d": 0.45, "B 2p": 0.093}}, "structure": {"cell": {"a": 2.943, "b": 3.004, "c": 12.876}, "sites": [["Mn", "2a", 0, 0, 0], ["Mn", "4j", 0.5, 0, 0.1874], ["B", "4i", 0, 0, 0.4334], ["B", "4j", 0.5, 0, 0.3585]], "relaxed_in": "r²SCAN", "starting_structure": "a calculated one from the Materials Project"}, "ground_state": {"method": "r²SCAN", "program": "our DFT code", "energy_above_hull_meV_per_atom": 20, "magnetic_order": "ferromagnetic"}, "notes_on_the_results": {"notes": ["Within 1.5 eV of the Fermi level the density of states, per eV and atom and averaged over about 0.1 eV, is highest (0.87) at the lower end of that range. Within 1.5 eV of the Fermi level it is lowest (0.23) at −0.10 eV."]}, "run_times": {"this_property": ["Our DFT code, r²SCAN single point with density of states (7 atoms, 12×12×12 k-mesh, 23×23×23 k-mesh for the density of states, spin-polarised): 39 s on 16 vCPUs (AMD EPYC)."]}}